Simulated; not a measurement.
{"formula": "ZrPd5As", "space_group": "P4/mmm", "property": "orbital make-up of the electronic states", "method": {"name": "r²SCAN, with Löwdin's projections of the states", "program": "our DFT code", "known_error": "In our tests on 61 crystals, our DFT code and VASP agreed within 0.05 eV on a centre and 1 point on a share nine times in ten, but another choice of orbitals often changes a share by 10 to 60% of itself, and typically moves a centre by 0.1 eV, or by 0.3 for an early metal's d and 0.7 for a metal's p."}, "notes": ["Our DFT code projects the states on free atoms' orbitals, made orthogonal by Löwdin's method, and our own script averages over energy, so counts and shares are approximate.", "A shell's centre is the mean energy of the middle 80% of its filled states, over all its element's atoms, and its marks are the means around their 10% and 90% points. Its count includes its share of the bonds, so a formally empty shell has one too.", "Energies are from the Fermi level, and states are counted down to −12 eV, or −17 for Zr 4d, As 4s and As 4p. A shell may have gaps between its marks, so its centre is a mean and needn't be a level. Weight in a distant band can pull a mark far out, and the centre too.", "Densities of states are of both spins, and are converged to about 5%, except beside narrow peaks and in dips. Those at the Fermi level are averaged over about 0.1 eV, so beside a steep edge they take in its tail.", "The rest of the states lies in shells that aren't named, such as most elements' outer s, or in no orbital, as between the atoms. Most metals' empty p shells aren't projected on, so their neighbours' counts and shares take in part of that weight."], "structure": {"cell": {"a": 4.03, "c": 7.048}, "sites": [["Zr", "1a", 0, 0, 0], ["Pd", "1c", 0.5, 0.5, 0], ["Pd", "4i", 0, 0.5, 0.2822], ["As", "1d", 0.5, 0.5, 0.5]], "relaxed_in": "r²SCAN", "starting_structure": "a calculated one from the Alexandria database"}, "values": {"filled_shells": {"Zr 4d": {"electrons_per_atom": 2.7, "centre_eV": -3.6, "lower_mark_eV": -5.5, "upper_mark_eV": -1.1}, "Pd 4d": {"electrons_per_atom": 9.2, "centre_eV": -3.68, "lower_mark_eV": -5.5, "upper_mark_eV": -2.0}, "As 4s": {"electrons_per_atom": 1.6, "centre_eV": -12.2, "lower_mark_eV": -13.1, "upper_mark_eV": -3.8}, "As 4p": {"electrons_per_atom": 3.6, "centre_eV": -4.94, "lower_mark_eV": -6.7, "upper_mark_eV": -1.1}}, "states_at_the_fermi_level_per_eV_per_atom": 0.37, "mean_states_per_eV_per_atom_in_ranges_from_the_fermi_level": {"−1.5 to 0 eV": 0.28, "−0.3 to 0 eV": 0.42, "0 to 0.3 eV": 0.31, "0 to 1.5 eV": 0.63}, "shares_at_the_fermi_level_percent": {"Pd 4d": 43, "As 4p": 20, "Zr 4d": 15, "As 4s": 5, "the rest": 18}, "states_at_the_fermi_level_per_eV_per_atom_of_its_element": {"Zr 4d": 0.39, "Pd 4d": 0.22, "As 4s": 0.12, "As 4p": 0.52}}, "ground_state": {"method": "r²SCAN", "program": "our DFT code", "energy_above_hull_meV_per_atom": 0, "magnetic_order": "none"}, "notes_on_the_results": {"notes": ["Within 1.5 eV of the Fermi level the density of states, per eV and atom and averaged over about 0.1 eV, is highest (1.36) at +1.00 eV. It stays above half of that from +0.78 to +1.23 eV. Within 1.5 eV of the Fermi level it is lowest (0.17) at −0.55 eV."]}, "run_times": {"this_property": ["Our DFT code, r²SCAN single point with density of states (7 atoms, 405 k-points, 2,560-point k-mesh for the density of states): 48 s on 4 vCPUs (AMD EPYC)."]}}